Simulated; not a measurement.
{"formula": "ZnVO(SeO3)2", "space_group": "P2_1/c", "property": "relaxed structure and formation energy", "method": {"name": "r²SCAN+U (U = 1 eV on V)", "program": "dft", "known_error": "On oxides and halides with a U in our tests, it missed measured formation enthalpies by 0.03 eV per atom and volumes by 1% on average. Its competing phases and elements may have used any of our builds. Put on one zero, their energies agreed within 0.13 meV per atom in nine of ten, but about one magnetic run in fifty ended in another state."}, "notes": ["A learned potential took the relaxation's first steps, and DFT finished it. No distortion of lower symmetry was looked for, except any that an order of spins or orbitals brings, so the crystal may be unstable against one.", "The hull is built from a list of measured and predicted phases of these elements, in the same method. Most of those were relaxed by a learned potential and then loosely by DFT, which in a few left the potential's cell as it was.", "The energies of the metals with a U, and of O₂, F₂ and Cl₂, each have a shift that is fitted to measured formation enthalpies.", "A label such as Se1 counts that element's sites, in the structure's order.", "The formation energy is relative to hcp Zn, V's fitted energy, trigonal Se and O₂'s fitted energy.", "Our list of phases has no other structure of this formula, so none was compared.", "In our tests on six oxides and oxyhalides of Ti or V with one d electron, the gap in r²SCAN with a U was 0.1 to 0.7 eV too narrow in three, but about 0.8 too wide in the three whose measured gaps are only 0.1 to 0.2 eV.", "r²SCAN+U can choose the wrong magnetic order, or give one to a crystal that really has none.", "A U can give moments to a compound with one d electron that really has none, as it does the metal SrVO₃, and VO₂, whose ions really pair."], "caution": "Some of these results are doubtful; see the notes after them.", "structure": {"cell": {"a": 7.444, "b": 12.549, "c": 7.749, "beta": 120.95}, "sites": [["Zn", "4e", 0.2148, 0.008, 0.0108], ["V", "4e", 0.4652, 0.7457, 0.223], ["Se", "4e", 0.0343, 0.2324, 0.1072], ["Se", "4e", 0.3402, 0.0103, 0.659], ["O", "4e", 0.0297, 0.0952, 0.0731], ["O", "4e", 0.1643, 0.7264, 0.1207], ["O", "4e", 0.185, 0.0362, 0.7499], ["O", "4e", 0.2346, 0.2353, 0.572], ["O", "4e", 0.4418, 0.5953, 0.7142], ["O", "4e", 0.4689, 0.7307, 0.0174], ["O", "4e", 0.4992, 0.5926, 0.3094]], "relaxed_in": "r²SCAN+U (U = 1 eV on V)", "before_relaxation": {"source": "a measured one from the Crystallography Open Database", "space_group": "P2_1/c", "cell": {"a": 7.442, "b": 12.53, "c": 7.789, "beta": 121.23}, "sites": [["Zn", "4e", 0.2155, 0.0088, 0.0095], ["V", "4e", 0.4633, 0.7452, 0.2212], ["Se", "4e", 0.0365, 0.2311, 0.1072], ["Se", "4e", 0.339, 0.0114, 0.6597], ["O", "4e", 0.0313, 0.0948, 0.076], ["O", "4e", 0.1616, 0.7291, 0.1184], ["O", "4e", 0.1839, 0.0379, 0.7484], ["O", "4e", 0.2371, 0.2378, 0.5736], ["O", "4e", 0.4434, 0.5951, 0.7141], ["O", "4e", 0.4659, 0.7295, 0.0173], ["O", "4e", 0.4932, 0.5922, 0.3071]]}}, "values": {"formation_energy_eV_per_atom": -1.503, "energy_above_hull_meV_per_atom": 0, "band_gap_eV": 1.91, "gap_is_direct": false, "least_direct_gap_eV": 1.94, "density_g_per_cm3": 4.13, "volume_Å3_per_atom": 14.11, "magnetic_order": "ferrimagnetic", "kind_of_order_is_decided_in_this_method": false, "net_moment_μB_per_formula_unit": 0.5, "dimensions_of_bonding": 3, "is_polar": false, "nearest_neighbours_Å": {"V–O": 1.62, "Se–O": 1.67, "Zn–O": 1.95}, "neighbours": {"Zn": "5 O at 1.95 to 2.13 Å", "V": "6 O (1 at 1.62, 4 at 1.97 to 2.01 and 1 at 2.29 Å) [VO₆ octahedron, uneven bonds, angles 76 to 103°]", "Se1 and Se2": "3 O at 1.67 to 1.76 Å [SeO₃ trigonal pyramid]", "O1": "1 Se at 1.74 Å and 2 Zn at 2.00 and 2.05 Å", "O2 and O4": "1 Se at 1.70 Å and 1 V at 1.97 to 1.98 Å (Se–O–V 124 to 126°)", "O3": "1 Se at 1.67 Å and 1 Zn at 1.95 Å (Se–O–Zn 132°)", "O5 and O7": "1 Se at 1.73 to 1.76 Å, 1 V at 2.00 to 2.01 Å and 1 Zn at 2.07 to 2.13 Å", "O6": "2 V at 1.62 and 2.29 Å (166° apart)"}, "shortest_distances_of_other_pairs_Å": {"Zn–Zn": 3.12, "Zn–V": 3.71, "V–V": 3.88}, "lowest_mixture_of_other_formulas": [{"formula": "V(SeO3)2", "space_group": "P2_1/c", "share_of_atoms": 0.521, "formation_energy_eV_per_atom": -1.408, "structure_is_by_analogy": true}, {"formula": "ZnSeO3", "space_group": "Pbca", "share_of_atoms": 0.289, "formation_energy_eV_per_atom": -1.282, "structure_is_from": "the Materials Project"}, {"formula": "Zn2V2O7", "space_group": "C2/c", "share_of_atoms": 0.182, "formation_energy_eV_per_atom": -2.153, "structure_is_from": "the Materials Project"}, {"formula": "Se", "share_of_atoms": 0.008}], "energy_above_that_mixture_meV_per_atom": -7}, "measured": ["Measured at an unlisted temperature: a = 7.442 Å, b = 12.530 Å, c = 7.789 Å and β = 121.23° (Jiang et al., Inorganic Chemistry, 2008; COD 4305665). The relaxed volume is the same. In the measured cell, the relaxed fractional coordinates put every atom within 0.04 Å of its measured place.", "Measured on ZnVSe2O7 (monoclinic): density 4.131 g/cm³ (calculated from cell, X-ray).", "Measured on ZnVSe2O7 (monoclinic): density 4.131 g/cm³ (X-ray density).", "Measured: volume 14.12 Å³/atom (293 K, diffraction)."], "notes_on_the_results": {"notes": ["The lowest orders that were compared lie within 1 meV per magnetic atom of each other, so in this method the crystal would order only below about 10 K, if at all, unless other pairs of spins couple more strongly.", "Through its 5 O, Zn shares edges with 1 Zn and 1 Se, and corners with 2 V and 3 Se. Through its 6 O, V shares corners with 2 Zn, 2 V (V–O–V 166°) and 4 Se. Through its 3 O, Se1 shares corners with 2 Zn and 2 V. Through its 3 O, Se2 shares an edge with 1 Zn, and corners with 1 Zn and 2 V.", "The relaxed crystal is itself among the listed phases, one from the Materials Project, and the Materials Project or the COD lists a sample in its space group.", "The magnetic order is undecided, since the lowest states are too close to rank with confidence.", "The gap depends on the order: in r²SCAN+U and on the same k-points, another state, with opposed spins and no net moment, has a gap that is 0.09 eV wider.", "Occupations of the d shells' natural orbitals, out of 1 for each spin, with U = 1 eV on V: V, majority 0.98, 0.36, 0.28 × 2, 0.24 and minority 0.31, 0.24, 0.22, 0.21, 0.08.", "The electrons with a U may settle in several states, and this is the lowest that a search found in this cell.", "The band gap is indirect, from Γ to the zone-boundary point k = (0.5, 0.5, 0). Both edges of the gap belong to the majority spin. The least direct gap within one spin lies at the zone-boundary point k = (0.5, 0.5, 0). Here k is in the reciprocal axes of the conventional cell."]}, "run_times": {"relaxation_and_ground_state": ["The learned potential PET-OMat, first guess at the structure, which DFT may not use (44 atoms): 10 s on 4 vCPUs (AMD EPYC).", "r²SCAN+U single point, 5 runs (44 atoms, spin-polarised): from 43 s (18 k-points) to 3.0 min (90 k-points) on 4 vCPUs, summing to 7.8 min.", "r²SCAN+U single point, 21 runs: from 10 s (44 atoms, 18 k-points, light settings) to 2.7 min (44 atoms, 90 k-points, spin-polarised) on 16 vCPUs, summing to 13 min.", "r²SCAN+U search for the lowest filling of the orbitals, 2 runs (44 atoms, 4 k-points, spin-polarised, light settings): 25 to 63 s each on 4 vCPUs (AMD EPYC 9R45).", "r²SCAN+U relaxation (44 atoms, 18 k-points, spin-polarised, 8 steps): 38 s on 16 vCPUs (AMD EPYC).", "r²SCAN+U single point with band energies, 2 runs (44 atoms, 90 k-points, spin-polarised): 2.2 min (bands at 31 k-points) and 4.5 min (bands at 82 k-points) on 16 vCPUs (AMD EPYC).", "Together these used 6.1 vCPU-hours."]}}